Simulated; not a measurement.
{"formula": "CaYMg6", "space_group": "Amm2", "property": "Bader charges", "method": {"name": "r²SCAN, with Bader's analysis of the density", "program": "our DFT code", "known_error": "In our tests on over 100 crystals, our DFT code's and VASP's mean charges of an element differed by 0.01 e in the median, and by about 0.3 e at most, in perchlorates, where our DFT code's match a calculation with all the electrons."}, "notes": ["Sites are numbered by element in the order of the structure's list, and are given only where an element's atoms differ by 0.05 e or more.", "A Bader charge is not an oxidation state: in a salt it's usually smaller, and in an alloy it also counts how the atoms share the space.", "Our own script averages the atoms' charges, and gives any maximum of the density on a bond between two like atoms of a non-metal or metalloid to those atoms.", "Electrons between the atoms, as in an electride, count as an atom's unless the density has a maximum there."], "caution": "The crystal's structure or ground state is in some doubt; see the notes after the results.", "values": {"mean_charges_e": {"Ca": 1.22, "Y": 1.03, "Mg": -0.37}, "charges_of_unlike_sites_e": {"Mg1": -0.27, "Mg2": -0.17, "Mg3": -0.46, "Mg4": -0.44}, "mean_basin_volumes_Å3": {"Ca": 16.7, "Y": 23.7, "Mg": 27.8}}, "structure": {"cell": {"a": 5.214, "b": 6.88, "c": 11.563}, "sites": [["Ca", "2a", 0, 0, 0], ["Y", "2b", 0.5, 0, 0.317], ["Mg", "2a", 0, 0, 0.493], ["Mg", "2b", 0.5, 0, 0.8178], ["Mg", "4d", 0, 0.2368, 0.7435], ["Mg", "4e", 0.5, 0.2302, 0.5748]], "relaxed_in": "r²SCAN", "starting_structure": "a calculated one from the Materials Project"}, "ground_state": {"method": "r²SCAN", "program": "our DFT code", "energy_above_hull_meV_per_atom": 38, "magnetic_order": "none"}, "notes_on_the_results": {"notes": ["The remaining notes are on the crystal's structure and ground state.", "Learned potentials relaxed some other structures of this formula and put them higher, and DFT didn't calculate them, so one may still be lower."]}, "run_times": {"this_property": ["Our DFT code, r²SCAN single point with Bader charges (8 atoms, 420 k-points): 27 s on 4 vCPUs (AMD EPYC)."]}}